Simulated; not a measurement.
{"formula": "KUTiTe5", "space_group": "Pmma", "property": "Bader charges", "method": {"name": "r²SCAN+rVV10, with Bader's analysis of the density", "program": "our DFT code", "known_error": "In our tests on over 100 crystals, our DFT code's and VASP's mean charges of an element differed by 0.01 e in the median, and by about 0.3 e at most, in perchlorates, where our DFT code's match a calculation with all the electrons."}, "notes": ["Sites are numbered by element in the order of the structure's list, and are given only where an element's atoms differ by 0.05 e or more.", "A Bader charge is not an oxidation state: in a salt it's usually smaller, and in an alloy it also counts how the atoms share the space.", "Our own script averages the atoms' charges, and gives any maximum of the density on a bond between two like atoms of a non-metal or metalloid to those atoms.", "Electrons between the atoms, as in an electride, count as an atom's unless the density has a maximum there.", "The values leave out spin–orbit coupling.", "The remaining notes are on the crystal's structure and ground state.", "A partly filled 5f shell has several states in r²SCAN, and a calculation can end in one that is up to 0.1 eV per atom above the lowest, with another gap and another ranking of the magnetic orders. In our tests, r²SCAN's volumes for metals with moments on uranium ran from 4% too small to 7% too large.", "DFT can miss strong correlation in the 5f bands of uranium, so the real states at the Fermi level may be quite different.", "r²SCAN+rVV10 can give a metal moments that are too large, or that the real one lacks, and can choose the wrong order."], "caution": "The crystal's structure or ground state is in some doubt; see the notes after the results.", "values": {"mean_charges_e": {"K": 0.85, "U": 1.68, "Ti": 1.42, "Te": -0.79}, "charges_of_unlike_sites_e": {"Te1": -0.93, "Te2": -0.6, "Te3": -0.91}, "mean_basin_volumes_Å3": {"K": 23.8, "U": 21.8, "Ti": 10.9, "Te": 40.2}}, "structure": {"cell": {"a": 6.118, "b": 8.176, "c": 10.306}, "sites": [["K", "2e", 0.25, 0, 0.2223], ["U", "2f", 0.25, 0.5, 0.6699], ["Ti", "2b", 0, 0.5, 0], ["Te", "2f", 0.25, 0.5, 0.2243], ["Te", "4h", 0, 0.2401, 0.5], ["Te", "4k", 0.25, 0.2484, 0.8923]], "relaxed_in": "r²SCAN+rVV10", "starting_structure": "a calculated one, made by putting other elements into a structure from the Materials Project or the Crystallography Open Database and relaxing it with the learned potential PET-OMat"}, "ground_state": {"method": "r²SCAN+rVV10", "program": "our DFT code", "energy_above_hull_meV_per_atom": 21, "magnetic_order": "antiferromagnetic", "kind_of_order_is_decided_in_this_method": false}, "notes_on_the_results": {"notes": ["The remaining notes are on the crystal's structure and ground state.", "The ground state's moments on uranium are the spins alone, without the orbital moments that spin–orbit coupling brings. The real moments on uranium, and their order, may be quite different, and in many such metals they vanish.", "The magnetic order is undecided, since the lowest states are too close to rank with confidence."]}, "run_times": {"this_property": ["Our DFT code, r²SCAN+rVV10 single point with Bader charges (32 atoms, 96 k-points, spin-polarised): 5.0 min on 16 vCPUs (Intel Xeon)."]}}